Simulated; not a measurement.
{"formula": "AgCd2InS4", "space_group": "I-42m", "property": "piezoelectric response", "method": {"name": "r²SCAN+rVV10, from the Berry phases and stresses of strained cells, the Born charges and the vibrations at Γ, at 0 K, with the response to a field in r²SCAN", "program": "dft", "known_error": "In our tests of r²SCAN on three crystals like wurtzite, d₃₃ was 2 to 20% from the measured one, and a soft crystal's coefficients, or those whose electrons' and atoms' parts largely cancel, can be much further off."}, "notes": ["The coefficients are the independent ones of one domain, in Voigt's notation, with x along a and y in the plane of a and b. e is for a held strain, and d for a free crystal.", "The remaining notes are on the crystal's structure and ground state.", "r²SCAN+rVV10 puts Cu's and Ag's filled d levels too high, so such a compound's gap is typically 0.6 to 1.1 eV too narrow, and can close."], "structure": {"cell": {"a": 5.868, "c": 11.449}, "sites": [["Ag", "2a", 0, 0, 0], ["Cd", "4d", 0, 0.5, 0.25], ["In", "2b", 0, 0, 0.5], ["S", "8i", 0.2444, 0.2444, 0.377]], "relaxed_in": "r²SCAN+rVV10", "starting_structure": "a calculated one from the Alexandria database"}, "values": {"largest_longitudinal_e_C_per_m2": 0.4, "largest_longitudinal_d_pC_per_N": 8.9, "largest_shear_d_pC_per_N": 16.1, "size_of_hydrostatic_d_pC_per_N": 0.0, "largest_longitudinal_g_mV_m_per_N": 103, "largest_thickness_coupling_k2_percent": 2.1, "largest_shear_thickness_coupling_k2_percent": 6.6, "largest_clamped_film_e31f_C_per_m2": 0.41, "largest_harvesting_figure_GPa": 2.0, "e_C_per_m2": {"e14": -0.35, "e36": -0.33}, "d_pC_per_N": {"d14": -16.1, "d36": -14.1}, "elastic_constants_GPa": {"C11": 74.0, "C12": 58.0, "C13": 57.5, "C33": 72.1, "C44": 22.0, "C66": 23.1}}, "ground_state": {"method": "r²SCAN+rVV10", "program": "dft", "energy_above_hull_meV_per_atom": 5, "magnetic_order": "none"}, "notes_on_the_results": {"notes": ["The longitudinal e is largest in size along (x, y, z) = (0.58, 0.58, 0.58), at −0.40 C/m². Of that, +0.69 comes from the electrons with the atoms held, and −1.09 from the atoms' shifts.", "A plate's most nearly longitudinal thickness vibration has a coupling k² of up to 2.1%, with the plate's normal along (x, y, z) = (0.58, 0.58, 0.58). Along it, the static permittivity with the cell held is 9.2, and the stiffness against stretching is 93 GPa. A shear thickness vibration's k² is up to 6.6%, with the normal along the lattice's [110].", "In a film that its substrate holds in the plane, the transverse coefficient e₃₁,f, which is the charge on its faces for a stretch in the plane, is up to 0.41 C/m² in size, with the film's normal along (x, y, z) = (0.57, 0.57, 0.59). The harvesting figure e₃₁,f²/ε is up to 2.0 GPa, with the normal along (x, y, z) = (0.57, 0.57, 0.59), where the film's relative permittivity is 9.4.", "In size, the largest longitudinal d is 8.9 pC/N, along (x, y, z) = (0.58, 0.58, 0.58). The largest voltage coefficient g of a plate with electrodes on its faces, which is d over the free crystal's permittivity, both along its normal, is 103 mV m/N, along (x, y, z) = (0.58, 0.58, 0.58). The largest shear coefficient of any cut is 16.1 pC/N in size, with the field along a, and the shear in the plane normal to the field. The crystal isn't polar, so an equal pressure on all sides gives no polarisation."]}, "run_times": {"this_property": ["r²SCAN+rVV10 finite-difference Γ-point phonons with their ground state (8 atoms, 147 k-points): 80 s on 16 vCPUs (AMD EPYC).", "r²SCAN DFPT permittivity and Born charges with their ground state, 2 runs (8 atoms): 83 s (147 k-points, 256-point k-mesh for the field's response in a reduced basis) and 5.5 min (432 k-points, 1,176-point k-mesh for the field's response in a reduced basis) on 16 vCPUs (AMD EPYC).", "r²SCAN+rVV10 single point with Berry-phase polarisation, 5 runs (8 atoms, 6×6×6 k-mesh): 40 to 69 s each on 4 vCPUs (AMD EPYC), summing to 4.6 min.", "Together these used 2.5 vCPU-hours."]}}